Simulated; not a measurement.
{"formula": "GaMo4Te4Se4", "space_group": "F-43m", "property": "pair of antisites", "of": {"defect": "Ga and Te on each other's sites", "ends_as": "another defect, in which an exchanged atom lies far from the site that it was given", "charge": 0}, "method": {"name": "r²SCAN supercell, relaxed in a fixed cell", "program": "dft", "known_error": "It wasn't checked against measurement; in our tests larger cells changed it by up to 0.52 eV, and may change it by more where the two atoms aren't neighbours or leave their sites."}, "notes": ["Two nearby atoms of unlike elements, from among Ga, Mo and Te, were exchanged in a ferromagnetic supercell of 65 atoms that repeats every 10.8 Å, and all atoms were relaxed in the fixed cell.", "Only the neutral defect was calculated, though in a crystal with a gap a charged one may cost less.", "The values leave out spin–orbit coupling.", "The remaining notes are on the crystal's structure and ground state.", "r²SCAN can choose the wrong magnetic order, or give one to a crystal that really has none."], "caution": "The crystal's structure or ground state is in some doubt; see the notes after the results.", "values": {"energy_to_exchange_two_nearby_atoms_eV": 3.14}, "structure": {"cell": {"a": 10.74}, "sites": [["Ga", "4a", 0, 0, 0], ["Mo", "16e", 0.405, 0.405, 0.405], ["Te", "16e", 0.1372, 0.1372, 0.1372], ["Se", "16e", 0.6304, 0.6304, 0.6304]], "relaxed_in": "r²SCAN", "starting_structure": "a calculated one from the Materials Project"}, "ground_state": {"method": "r²SCAN", "program": "dft", "energy_above_hull_meV_per_atom": 0, "magnetic_order": "ferromagnetic", "kind_of_order_is_decided_in_this_method": false}, "notes_on_the_results": {"notes": ["The cheapest pair that stays exchanged is Ga–Te (2.56 Å), whose exchange takes 3.14 eV.", "The exchanged Ga ends 1.3 Å from the site that it was given, so the energy is that of what the swap turns into, and not of a plain pair of antisites. The distances that shorten by 0.4 Å or more, to under 3.6 Å, are 1 Ga–Te from 3.42 to 2.71 Å and 2 Ga–Se from 3.83 to 2.92 Å. In all, 1 Te and 1 Ga move by 0.7 to 1.3 Å.", "It changes the crystal's net moment by −2.02 μB. The crystal's gap in r²SCAN is 0.34 eV, and the swap leaves 3.0 electrons in it, about 0.2 eV above the valence band.", "The swap is set against the supercell relaxed without it, which lies 0.08 eV under the undistorted crystal. A learned potential (PET-OMat) gave DFT its first guesses, and found no other low minimum by pushing the atoms around this pair, leaving aside any in which it goes back. Also relaxed: Ga–Mo (4.56 Å), 0.30 eV higher; Ga–Te (2.55 Å), 0.43 eV higher; Ga–Mo (4.62 Å), 0.45 eV higher; Ga–Mo (4.58 Å), 0.48 eV higher; Ga–Te (5.73 Å), 1.31 eV higher; Ga–Te (5.71 Å), 1.34 eV higher. Mo–Te (2.93 Å), Mo–Te (2.94 Å), another Mo–Te (2.93 Å) and Mo–Te (2.97 Å) don't count, since on relaxing one of the two atoms goes back to its own site. Further pairs were relaxed only with that potential, which puts Mo–Te (5.44 Å), Mo–Te (5.55 Å), another Mo–Te (5.55 Å) and 9 more higher, though it can misrank them.", "The remaining notes are on the crystal's structure and ground state.", "The magnetic order is undecided, since the lowest states are too close to rank with confidence.", "A distortion to a lower symmetry strains the crystal by up to 0.9% and shifts atoms by up to 0.05 Å, which is averaged out in the structure that is given.", "In r²SCAN, a gap as narrow as this crystal's is often half the real one, or less."]}, "run_times": {"this_property": ["The learned potential PET-OMat, relaxations of a supercell with an antisite pair, 2 runs (65 atoms): 81 s (14 defect positions) and 1.7 min (9 defect positions) on 16 vCPUs (AMD EPYC).", "r²SCAN relaxation in a fixed cell, 15 runs (65 atoms, 12 k-points, spin-polarised): from 6.4 min (10 steps) to 29 min (27 steps) on 16 vCPUs (AMD EPYC), summing to 3.1 h.", "r²SCAN single point, 29 runs (spin-polarised): from 31 s (13 atoms, 180 k-points) to 6.4 min (65 atoms, 36 k-points) on 16 vCPUs, summing to 76 min.", "r²SCAN single point (13 atoms, 60 k-points, spin-polarised): 40 s on 4 vCPUs (AMD EPYC).", "Together these used 71 vCPU-hours.", "Its runs, timed or not, include those on the perfect crystal."]}}